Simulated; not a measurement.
{"formula": "RbKGa2F8", "space_group": "I-4", "property": "Bader charges", "method": {"name": "r²SCAN, with Bader's analysis of the density", "program": "our DFT code", "known_error": "In our tests on over 100 crystals, our DFT code's and VASP's mean charges of an element differed by 0.01 e in the median, and by about 0.3 e at most, in perchlorates, where our DFT code's match a calculation with all the electrons."}, "notes": ["A Bader charge is not an oxidation state: in a salt it's usually smaller, and in an alloy it also counts how the atoms share the space.", "Our own script averages the atoms' charges, and gives any maximum of the density on a bond between two like atoms of a non-metal or metalloid to those atoms.", "The remaining notes are on the crystal's structure and ground state.", "The gap of a halide in r²SCAN is typically 25 to 35% too narrow, by our tests."], "values": {"mean_charges_e": {"Rb": 0.93, "K": 0.92, "Ga": 2.14, "F": -0.77}, "mean_basin_volumes_Å3": {"Rb": 24.6, "K": 19.4, "Ga": 8.2, "F": 16.9}}, "structure": {"cell": {"a": 5.731, "c": 12.083}, "sites": [["Rb", "2a", 0, 0, 0], ["K", "2c", 0, 0.5, 0.25], ["Ga", "2b", 0, 0, 0.5], ["Ga", "2d", 0, 0.5, 0.75], ["F", "8g", 0.1377, 0.2181, 0.4173], ["F", "8g", 0.1559, 0.7093, 0.8302]], "relaxed_in": "r²SCAN", "starting_structure": "a calculated one from the Alexandria database"}, "ground_state": {"method": "r²SCAN", "program": "our DFT code", "energy_above_hull_meV_per_atom": 64, "magnetic_order": "none"}, "run_times": {"this_property": ["Our DFT code, r²SCAN single point with Bader charges (12 atoms, 200 k-points): 32 s on 4 vCPUs (Intel Xeon)."]}}